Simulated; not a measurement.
{"formula": "RhPt2Ag", "space_group": "P4/mmm", "property": "plasma frequency and Fermi velocity", "method": {"name": "r²SCAN", "program": "The DFT code and BoltzTraP2 26.3.1", "known_error": "In our tests on 28 metals, its plasma frequencies missed the measured ones by 13% in the median and were mostly too high, most of all in the magnets Fe and FeSn, at 1.7 and 2.6 times the measured."}, "notes": ["BoltzTraP2 interpolated the bands from 760 irreducible k-points. The sums over the Fermi surface are at 300 K, without spin–orbit coupling. The plasma frequency is Drude's, unscreened. All electrons are taken to have one mean free path λ, which isn't calculated. Correlations that make electrons heavier are left out.", "These are the figures of the magnetic order that is given, and can change much with that order.", "The remaining notes are on the crystal's structure and ground state.", "The magnetic orders were compared without spin–orbit coupling, which is strong on Rh, and can change which is lowest.", "r²SCAN can give a metal moments that are too large, or that the real one lacks, and can choose the wrong order."], "caution": "The crystal's structure or ground state is in some doubt; see the notes after the results.", "structure": {"cell": {"a": 2.766, "c": 8.071}, "sites": [["Rh", "1a", 0, 0, 0], ["Pt", "2h", 0.5, 0.5, 0.2358], ["Ag", "1b", 0, 0, 0.5]], "relaxed_in": "r²SCAN", "starting_structure": "a calculated one from the Alexandria database"}, "values": {"plasma_frequency_eV": 6.19, "rms_fermi_velocity_1e5_m_per_s": 5.45, "resistivity_times_mean_free_path_1e-16_ohm_m2": 7.97, "lowest_plasma_frequency_eV": 5.05, "highest_plasma_frequency_eV": 6.69, "resistivity_times_mean_free_path_along_best_axis_1e-16_ohm_m2": 6.86, "resistivity_times_mean_free_path_along_worst_axis_1e-16_ohm_m2": 11.8, "spin_polarisation_of_current_percent": 9}, "ground_state": {"method": "r²SCAN", "program": "dft", "energy_above_hull_meV_per_atom": 45, "magnetic_order": "ferromagnetic"}, "notes_on_the_results": {"notes": ["The plasma frequency is 6.69 eV in the ab plane and 5.05 along c, with a root mean square of 6.19.", "The resistivity times λ is 6.86 × 10⁻¹⁶ Ω m² in the ab plane and 11.8 along c, with a harmonic mean of 7.97.", "The mean plasma frequency is 4.57 eV for the majority spin and 4.17 eV for the minority spin, which add in squares. In these sums the two spins have 0.33 and 0.44 states per eV and atom, with root-mean-square velocities of 6.17 and 4.84 × 10⁵ m/s. With one relaxation time, the current's spin polarisation is 9%, in favour of the majority spin.", "The remaining notes are on the crystal's structure and ground state.", "Spin–orbit coupling takes the ground state's density of states at the Fermi level from 0.78 to 0.96 per eV per atom. So large a change may come from a sharp peak, and is then unreliable."]}, "run_times": {"this_property": ["r²SCAN single point with band energies, 5 runs (4 atoms, 4,624 k-points, spin-polarised): from 14 s to 29 s (both of those: bands at 320 k-points) on 16 vCPUs (Intel Xeon), summing to 1.9 min.", "BoltzTraP2, band interpolation and Boltzmann transport, 3 runs (4 atoms, 19 bands): from 23 s (300 irreducible k-points) to 35 s (760 irreducible k-points) on 4 vCPUs (AMD EPYC), summing to 85 s.", "Together these used 36 vCPU-minutes."]}}